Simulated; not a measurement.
{"formula": "K2Pa2Se5", "space_group": "Cmce", "property": "electric field gradients and quadrupole couplings", "method": {"name": "r²SCAN+rVV10", "program": "dft", "known_error": "In our tests on 74 crystals, none a known magnet or with a U, 83 quadrupole couplings lay typically 10% from the measured ones, but small ones can be far off, and in four salts with nearly degenerate d orbitals Fe's Mössbauer splittings were mostly 1.6 to 3 times too large."}, "notes": ["The gradients are for atoms at rest. Vzz is the tensor's principal value of largest size. A coupling is the size of eQVzz/h, for the isotope's tabulated quadrupole moment Q (Stone, IAEA, INDC(NDS)-0833, 2021). A site's number counts its element's sites in the structure's order.", "Spin–orbit coupling is left out, which can move the gradients at and beside Pa. In our tests it moved some heavy elements' by next to nothing, and Bi's in Bi₂Se₃ by over half.", "The gradients are those of the magnetic state, whose order, uneven filling of the orbitals or slight distortion can give a site a gradient or an asymmetry that the structure's symmetry forbids. Where it makes a site's atoms differ, the largest is given. An NQR line leaves out the hyperfine field of that order, which would split it.", "The remaining notes are on the crystal's structure and ground state.", "Few compounds of Pa have been made, so a missing competing phase is likelier than usual.", "A partly filled 5f shell has several states in r²SCAN, and a calculation can end in one that is up to 0.1 eV per atom above the lowest, with another gap and another ranking of the magnetic orders.", "r²SCAN puts the filled 5f levels of protactinium too high and the empty ones too low, so the real gap may be much wider than r²SCAN's.", "r²SCAN+rVV10 can choose the wrong magnetic order, or give one to a crystal that really has none."], "caution": "Some of these results are doubtful; see the notes after them.", "values": {"sites": {"K": {"Vzz_1e21_V_per_m2": -1.45, "asymmetry": 0.84, "Vzz_axis": "along a (towards a neighbouring Se)", "isotope": "39K", "quadrupole_coupling_size_MHz": 2.11, "highest_NQR_line_MHz": 1.17}, "Pa": {"Vzz_1e21_V_per_m2": null}, "Se1": {"Vzz_1e21_V_per_m2": -12.3, "asymmetry": 0.0}, "Se2": {"Vzz_1e21_V_per_m2": 6.42, "asymmetry": 0.7}}}, "structure": {"cell": {"a": 15.871, "b": 7.908, "c": 7.912}, "sites": [["K", "8d", 0.2056, 0, 0], ["Pa", "8f", 0, 0.1565, 0.3434], ["Se", "4a", 0, 0, 0], ["Se", "16g", 0.1163, 0.1477, 0.6474]], "relaxed_in": "r²SCAN+rVV10", "starting_structure": "a calculated one from the Alexandria database"}, "ground_state": {"method": "r²SCAN+rVV10", "program": "dft", "energy_above_hull_meV_per_atom": 1, "magnetic_order": "ferromagnetic", "kind_of_order_is_decided_in_this_method": false}, "notes_on_the_results": {"notes": ["In 10²¹ V/m², Vzz comes out as −20.9 (asymmetry 0.74) at Pa. That isn't given as a value, since the f shell may be partly filled, and this calculation can't be relied on for which of its orbitals are filled.", "Where the asymmetry is near 1, Vzz's sign and axis say little.", "The remaining notes are on the crystal's structure and ground state.", "The ground state's moments on protactinium are the spins alone, without the orbital moments that spin–orbit coupling brings. The real moments on protactinium, and their order, may be quite different, or they may vanish.", "The magnetic order is undecided, since the lowest states are too close to rank with confidence."]}, "run_times": {"this_property": ["r²SCAN+rVV10 single point with electric field gradients (18 atoms, 256 k-points, spin-polarised): 3.2 min on 16 vCPUs (Intel Xeon)."]}}